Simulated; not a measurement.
{"conductor": "CuAl2 (θ phase)", "boundary": "(101)[010] symmetric tilt boundary", "disorientation_deg": 77, "guest": "Cl in place of Cu", "series": ["The resistance that guests add to the (101)[010] symmetric tilt boundary of CuAl2 (θ phase)", "The resistance that Cl adds to conductors' grain boundaries"], "method": "Landauer transmission at zero bias between two semi-infinite perfect crystals, from plane-wave PAW DFT in our DFT code, in r²SCAN, PBEsol and LAK (the meta-GGA of Lebeda, Aschebrock and Kümmel), all on one structure. The junction's potential comes from a slab of 81 atoms, with about 15 Å or more of each crystal, k-points that span 38 Å or more, a Gaussian smearing of 0.1 eV and no search for lower electronic states. The program then solved that slab again with Fermi–Dirac occupations at 300 K, on k-points that it chose for an error of 1% in the resistance (576 inequivalent ones in r²SCAN, where the table of runs counts the first run's). Each crystal's potential comes from a bulk run of its own. The plane waves fade out smoothly around 450 eV in r²SCAN, 390 eV in PBEsol and 570 eV in LAK. The conductance per area, G, is averaged over the electrons' energies at 300 K, with the atoms at rest, and is summed over 1,817 inequivalent k-points in r²SCAN, which the program refined. With G₁ and G₂ the perfect crystals' ballistic conductances, the specific resistance is 1/G − (1/G₁ + 1/G₂)/2, a formula that takes the arriving electrons' directions to be randomised. 1 fΩ m² is 10⁻¹⁵ Ω m². Those sizes and methods are of the cell with 4.34 guests per nm². The clean boundary has the same cutoffs, in its own repeat.", "structure_found_by": "The clean boundary is flat, ordered and at 0 K. 2,770 trials on interatomic potentials, ranked by the learned potential PET-MAD, proposed its forms, at the crystal's own composition. r²SCAN relaxed the best in a periodic bicrystal, whose boundaries are about 13 Å apart, and this is the lowest that ended soundly, or the simplest that ties with it. It was then set between two perfect crystals at r²SCAN's lattice, which were held at the offset of that bicrystal's grains, and r²SCAN relaxed the 21 Å between them again, in a slab with about 7 Å or more of each. At 1.08 guests per nm², a learned potential proposed the guest's sites, r²SCAN relaxed 2 of them, and the lowest sound one was taken. Each denser cell starts from that site in a smaller repeat, with no new search, so it needn't be the lowest form at its coverage, and whether it would form wasn't calculated. Every cell was relaxed as a bicrystal with guests at one of its two boundaries, whose grains could part and slide, and then between perfect crystals as the clean one was. The guests are an ordered array, and not a random one. The dilute guest had no moment over 0.1 μB, so no cell has spin.", "tests": "On 15 ordered grain boundaries in 11 conductors, 25 Å of each crystal in the slab changed the resistance by at most 0.5%. Relaxing a region about 10 Å thicker around each of those boundaries changed its resistance by at most 2%. As a second code, SIESTA with TBtrans repeated 200 of our smaller ordered boundaries in PBEsol, on the same structures and by the same formula. Of those, 95 had a guest, and 183 were drawn at random. It gave no result on 2 more. Our DFT code's whole resistance differed from SIESTA's by a median 1.3%, and by at most 20%. In seven null tests, in which the guest was the host's own atom in a shaken supercell, the resistance came within 1.5% of the clean boundary's, and our margin for a real change is twice that. Without the refined run, what the guests add in the main method moved by a median 0.2% of the clean boundary's resistance, and by at most 3%, in 51 cells of 19 cases. A null test at copper's coherent twin was then 3.6% off, so without that run the margin is 7% at a boundary that reflects under a tenth.", "lab_check": "We found no usable measurement of what a known amount of an impurity adds to a boundary's resistance. On elemental metals' clean boundaries this method missed its lab check, as in earlier studies, since real polycrystals resisted up to several times as much.", "the_dilute_site": {"about": "In r²SCAN, PBEsol and RPBE, on r²SCAN's structures, scaled to each method's lattice, at a fixed length and at 0 K. A negative energy favours the boundary over the guest's lowest such site in the bulk. In 20 tests, twice the area moved such an energy by about 0.04 eV on average (3 to 6% of the mean size), and by 0.2 eV at most. The lab check above isn't of these energies.", "sort": "in place of Cu", "distance_from_the_boundary's_plane_A": 0.0}, "by_coverage": [{"guests_per_nm2": 1.08, "guests'_spacing_along_their_rows_and_between_those_A": [9.8, 9.5], "results": {"r²SCAN": {"specific_resistance_fOhm_m2": 0.868, "conductance_per_fOhm_m2": 0.5286, "perfect_crystal's_ballistic_conductance_per_fOhm_m2": 0.977, "percent_of_channels_reflected": 45.9, "program's_estimate_of_the_k_sum's_error_in_the_conductance_percent": 0.8}, "PBEsol": {"specific_resistance_fOhm_m2": 0.797, "conductance_per_fOhm_m2": 0.5599, "perfect_crystal's_ballistic_conductance_per_fOhm_m2": 1.01, "percent_of_channels_reflected": 44.6, "program's_estimate_of_the_k_sum's_error_in_the_conductance_percent": 0.7}, "LAK": {"specific_resistance_fOhm_m2": 0.895, "conductance_per_fOhm_m2": 0.5156, "perfect_crystal's_ballistic_conductance_per_fOhm_m2": 0.957, "percent_of_channels_reflected": 46.1, "program's_estimate_of_the_k_sum's_error_in_the_conductance_percent": 0.8}}, "clean_boundary's_specific_resistance_fOhm_m2": {"r²SCAN": 0.67, "PBEsol": 0.639, "LAK": 0.678}, "added_resistance_fOhm_m2": {"r²SCAN": 0.198, "PBEsol": 0.159, "LAK": 0.217}, "added_as_percent_of_the_clean": {"r²SCAN": 30, "PBEsol": 25, "LAK": 32}, "agreement": "All 3 methods with a value have it raise the resistance, by 25% to 32%.", "in_r²SCAN": {"guest's_neighbours_within_1.25_times_its_shortest_bonds_A": {"Al": [2.22, 2.47, 2.47, 2.8]}, "widening_over_the_clean_boundary_A": 0.21, "grains'_slide_from_the_start_A": 0.01, "largest_change_in_a_distance_under_3.5_A_from_the_start_A": 0.1, "guest's_Bader_charge_e": -1.11}}, {"guests_per_nm2": 4.34, "guests'_spacing_along_their_rows_and_between_those_A": [4.9, 4.7], "doubts": ["Some of these results are doubtful; see the notes after them."], "results": {"r²SCAN": {"specific_resistance_fOhm_m2": 0.959, "conductance_per_fOhm_m2": 0.5047, "perfect_crystal's_ballistic_conductance_per_fOhm_m2": 0.978, "percent_of_channels_reflected": 48.4, "program's_estimate_of_the_k_sum's_error_in_the_conductance_percent": 0.7}, "PBEsol": {"specific_resistance_fOhm_m2": 0.884, "conductance_per_fOhm_m2": 0.5337, "perfect_crystal's_ballistic_conductance_per_fOhm_m2": 1.01, "percent_of_channels_reflected": 47.2, "program's_estimate_of_the_k_sum's_error_in_the_conductance_percent": 0.7}, "LAK": {"specific_resistance_fOhm_m2": 0.984, "conductance_per_fOhm_m2": 0.4929, "perfect_crystal's_ballistic_conductance_per_fOhm_m2": 0.957, "percent_of_channels_reflected": 48.5, "program's_estimate_of_the_k_sum's_error_in_the_conductance_percent": 0.6}}, "clean_boundary's_specific_resistance_fOhm_m2": {"r²SCAN": 0.67, "PBEsol": 0.639, "LAK": 0.678}, "added_resistance_fOhm_m2": {"r²SCAN": 0.289, "PBEsol": 0.246, "LAK": 0.307}, "added_as_percent_of_the_clean": {"r²SCAN": 43, "PBEsol": 38, "LAK": 45}, "agreement": "All 3 methods with a value have it raise the resistance, by 38% to 45%.", "in_r²SCAN": {"guest's_neighbours_within_1.25_times_its_shortest_bonds_A": {"Al": [2.31, 2.57, 2.89, 2.9, 2.94, 2.94]}, "widening_over_the_clean_boundary_A": 0.5, "grains'_slide_from_the_start_A": 0.06, "largest_change_in_a_distance_under_3.5_A_from_the_start_A": 2.47, "guest's_Bader_charge_e": "left out, as the program doubted its basins"}, "notes_on_the_results": {"doubts": ["From its start at the searched site the grains slid by 0.1 Å, and neighbours' distances changed by up to 2.5 Å. So the boundary has changed its form, and the added resistance includes that."]}}], "the_boundary": {"about": "In r²SCAN, for the clean boundary in the periodic bicrystal. A bond joins unlike atoms within 3.2 Å. An atom is disturbed if its neighbours lie, as a root mean square, over a tenth of the shortest bond from their places in either grain. So small an energy is sensitive to the k-points. ", "lattice_constants_A": [6.001, 6.001, 4.8], "energy_J_m2": 0.232, "excess_volume_A3_per_A2": 0.16, "repeat's_area_A2": 23.1, "the_boundary's_plane_is": "a mirror", "disturbed_atoms_per_nm2": 13.0, "net_bonds_missing_per_nm2": 0.0, "shortest_distances_A": {"bicrystal": {"Al–Al": 2.66, "Al–Cu": 2.4, "Cu–Cu": 2.41}, "bulk": {"Al–Al": 2.7, "Al–Cu": 2.56, "Cu–Cu": 2.4}}}, "structure_at_4.34_guests_per_nm2": {"guest's_place_among_the_atoms_between_counted_from_0": 17, "repeat_in_the_plane_A": [[3.0007, 3.8423, 0.0], [-3.0007, 3.8423, 0.0]], "lower_crystal": {"fills_the_heights_below_A": 2.909, "vectors_A": [[3.0007, 3.8423, 0.0], [-3.0007, 3.8423, 0.0], [0.0, 2.9978, 3.7484]], "atoms_A": [["Cu", -5.995, 4.55, 7.594], ["Cu", -5.995, 6.049, 9.469], ["Al", -2.039, 3.054, 7.254], ["Al", -6.951, 3.702, 9.809], ["Al", -5.04, 2.203, 7.935], ["Al", -3.95, 4.553, 9.128]]}, "atoms_between_A": [["Al", 0.966, 3.898, 3.497], ["Cu", 0.01, 1.555, 3.842], ["Al", -2.033, 3.055, 4.195], ["Al", -0.941, 5.394, 5.384], ["Cu", 0.023, 3.049, 5.719], ["Al", 2.069, 4.544, 6.048], ["Al", -2.014, 3.062, 7.253], ["Cu", 0.037, 4.551, 7.587], ["Al", 0.997, 2.203, 7.923], ["Al", 2.076, 4.545, 9.115], ["Cu", 0.051, 6.079, 9.464], ["Al", -0.922, 3.781, 9.796], ["Al", 1.043, 2.286, 10.948], ["Cu", 3.006, 3.818, 11.42], ["Al", 1.392, 5.669, 11.546], ["Al", -0.617, 6.553, 13.511], ["Al", 0.171, 1.381, 13.538], ["Cl", -0.074, 4.309, 13.628], ["Al", 1.258, 5.51, 15.474], ["Cu", 2.988, 3.762, 15.634], ["Al", 0.993, 2.231, 16.123], ["Al", -0.958, 3.711, 17.244], ["Cu", 0.017, 6.022, 17.584], ["Al", 2.043, 4.49, 17.927], ["Al", 0.966, 2.157, 19.121], ["Cu", 0.005, 4.502, 19.46], ["Al", -2.042, 3.011, 19.79], ["Al", 2.041, 4.497, 20.994], ["Cu", -0.005, 3.002, 21.325], ["Al", -0.968, 5.349, 21.659], ["Al", -2.063, 3.008, 22.847], ["Cu", -0.018, 1.509, 23.2], ["Al", 0.938, 3.853, 23.547]], "upper_crystal": {"fills_the_heights_above_A": 24.133, "vectors_A": [[-3.0007, -3.8423, 0.0], [3.0007, -3.8423, 0.0], [0.0, -2.9978, 3.7484]], "atoms_A": [["Cu", -3.022, 2.162, 17.573], ["Cu", -3.022, 0.663, 19.447], ["Al", -6.978, 3.658, 17.233], ["Al", -2.066, 3.01, 19.788], ["Al", -3.978, 4.509, 17.913], ["Al", -5.067, 2.159, 19.107]]}}, "run_times": ["r²SCAN relaxation between two leads, in our DFT code, 3 runs (57 to 228 atoms): 10 to 18 s each on one H200.", "r²SCAN relaxation of a bicrystal and its third vector, in our DFT code, 2 runs (168 atoms): 11 to 12 s each on one H200.", "r²SCAN transmission in our DFT code, 3 runs (81 to 324 atoms): 103 to 688 s each on one H200.", "PBEsol transmission in our DFT code, 3 runs (81 to 324 atoms): 83 to 561 s each on one H200.", "LAK transmission in our DFT code, 3 runs (81 to 324 atoms): 133 to 3,701 s each on one H200.", "r²SCAN relaxation of a bicrystal and its third vector, in our DFT code, 2 runs (42 atoms): 17 to 88 s each on 16 vCPUs (AMD EPYC)."]}